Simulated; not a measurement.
{"formula": "CaMg3In2", "space_group": "C2/m", "property": "plasma frequency and Fermi velocity", "method": {"name": "r²SCAN", "program": "The DFT code and BoltzTraP2 26.3.1", "known_error": "In our tests on 28 metals, its plasma frequencies missed the measured ones by 13% in the median and were mostly too high, most of all in the magnets Fe and FeSn, at 1.7 and 2.6 times the measured."}, "notes": ["BoltzTraP2 interpolated the bands from 1403 irreducible k-points. The sums over the Fermi surface are at 300 K, without spin–orbit coupling. The plasma frequency is Drude's, unscreened. All electrons are taken to have one mean free path λ, which isn't calculated. Correlations that make electrons heavier are left out."], "structure": {"cell": {"a": 15.191, "b": 4.855, "c": 9.283, "beta": 118.25}, "sites": [["Ca", "4i", 0.1389, 0, 0.0219], ["Mg", "4i", 0.0557, 0, 0.3824], ["Mg", "4i", 0.2913, 0, 0.4716], ["Mg", "4i", 0.4116, 0, 0.3072], ["In", "4i", 0.218, 0, 0.7331], ["In", "4i", 0.4508, 0, 0.8239]], "relaxed_in": "r²SCAN", "starting_structure": "a calculated one from the Alexandria database"}, "values": {"plasma_frequency_eV": 3.77, "rms_fermi_velocity_1e5_m_per_s": 6.35, "resistivity_times_mean_free_path_1e-16_ohm_m2": 23.4, "lowest_plasma_frequency_eV": 3.49, "highest_plasma_frequency_eV": 4.0, "resistivity_times_mean_free_path_along_best_axis_1e-16_ohm_m2": 21.4, "resistivity_times_mean_free_path_along_worst_axis_1e-16_ohm_m2": 26.2}, "ground_state": {"method": "r²SCAN", "program": "dft", "energy_above_hull_meV_per_atom": 39, "magnetic_order": "none"}, "notes_on_the_results": {"notes": ["The plasma frequency is 4.00 eV at 12° from a, 3.80 along b and 3.49 at 12° from the normal to the ab plane, with a root mean square of 3.77. On their own k-mesh, these sums have 0.34 states per eV and atom at the Fermi level.", "The resistivity times λ is 21.4 × 10⁻¹⁶ Ω m² at 12° from the normal to the bc plane, 23.0 along b and 26.2 at 12° from c, with a harmonic mean of 23.4.", "The remaining notes are on the crystal's structure and ground state.", "Another structure of this formula, one from Alexandria in space group C2/m too but with its atoms arranged differently, lies 8 meV per atom below the crystal."]}, "run_times": {"this_property": ["r²SCAN single point with band energies, 7 runs (12 atoms, 189 k-points): from 17 s (bands at 198 k-points) to 38 s (bands at 1,403 k-points) on 16 vCPUs, summing to 2.9 min.", "BoltzTraP2, band interpolation and Boltzmann transport, 4 runs (12 atoms, 7 bands): from 4 s (69 irreducible k-points) to 18 s (1,403 irreducible k-points) on 4 vCPUs (Intel Xeon), summing to 34 s.", "Together these used 49 vCPU-minutes."]}}